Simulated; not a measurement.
{"formula": "FeTi4(PO4)6", "space_group": "P-1", "property": "refractive index and optical absorption", "method": {"name": "r²SCAN+U by independent particles, moved to HSE06's gap, without excitons, local fields, phonons or spin–orbit coupling", "program": "dft", "known_error": "We have no test on magnets, and in our tests on 54 other crystals with direct gaps over 1.2 eV, it missed the refractive index measured below the gap by 3% on average."}, "notes": ["In a magnet one shift for all transitions is crude, and those within an ion's own shell, which colour many such crystals, are missing.", "The onsets share the error of HSE06's gap. In our tests on 44 magnetic insulators of 3d metals, HSE06 missed the measured gap, mostly an edge of absorption, by 0.7 eV on average, and was usually too wide.", "Coordinates of k are in the reciprocal axes of the conventional cell.", "The remaining notes are on the crystal's structure and ground state.", "The crystal's structure is within 0.1 Å of space group R-3.", "In our tests on oxides, the gap in r²SCAN with a U missed measured ones by 0.5 eV on average, and was about as often too wide as too narrow.", "r²SCAN+U can choose the wrong magnetic order, or give one to a crystal that really has none.", "With a U, an order of the d orbitals can distort a crystal far more than it really does."], "caution": "Some of these results are doubtful; see the notes after them.", "structure": {"cell": {"a": 8.478, "b": 8.512, "c": 8.514, "alpha": 60.6, "beta": 60.71, "gamma": 60.7}, "sites": [["Fe", "1a", 0, 0, 0], ["Ti", "2i", 0.1448, 0.146, 0.1466], ["Ti", "2i", 0.3673, 0.3676, 0.3679], ["P", "2i", 0.0315, 0.7528, 0.4555], ["P", "2i", 0.2469, 0.5437, 0.9687], ["P", "2i", 0.4547, 0.0302, 0.7532], ["O", "2i", 0.0109, 0.1837, 0.3823], ["O", "2i", 0.0508, 0.9202, 0.2642], ["O", "2i", 0.0824, 0.7373, 0.9459], ["O", "2i", 0.1325, 0.301, 0.506], ["O", "2i", 0.1821, 0.383, 0.0091], ["O", "2i", 0.2219, 0.591, 0.4419], ["O", "2i", 0.2604, 0.0499, 0.9186], ["O", "2i", 0.2994, 0.5036, 0.1338], ["O", "2i", 0.3844, 0.0118, 0.1806], ["O", "2i", 0.4104, 0.5562, 0.7797], ["O", "2i", 0.4422, 0.2204, 0.5913], ["O", "2i", 0.4948, 0.867, 0.6986]], "relaxed_in": "r²SCAN+U (U = 2.5 eV on Fe and 1.4 eV on Ti)", "starting_structure": "a calculated one from the Materials Project"}, "values": {"refractive_index_at_long_wavelengths": 1.87, "electronic_permittivity": 3.49, "refractive_index_at_589_nm": 1.93, "refractive_index_at_589_nm_by_polarisation": {"at 24° from c": 1.93, "at 32° from a": 1.93, "at 44° from b": 1.94}, "birefringence_at_long_wavelengths": 0.009, "birefringence_at_589_nm": 0.011, "abbe_number": 17, "onset_of_direct_absorption_at_1_per_μm_eV": 3.01, "onset_above_band_gap_eV": 0.0, "onset_of_direct_absorption_at_10_per_μm_eV": 4.17, "direct_absorption_at_589_nm_per_μm": 0, "efficiency_of_an_ideal_solar_cell_0.5_μm_thick_by_direct_absorption_percent": 1.9}, "ground_state": {"method": "r²SCAN+U", "program": "dft", "energy_above_hull_meV_per_atom": 0, "magnetic_order": "ferromagnetic", "kind_of_order_is_decided_in_this_method": false}, "notes_on_the_results": {"notes": ["Every transition is moved up by 0.63 eV, which makes the least direct gap 3.01 eV, as in HSE06. That is also its band gap.", "The transition across r²SCAN+U's least direct gap, at a point near k = (0.13, 0, 0.2), is weak: its Kane energy 2|p|²/m is 0.04 eV, as a mean over polarisations. The first transition at that point whose mean Kane energy is 1 eV or more lies 1.77 eV higher.", "Some polarisation reaches 1 per μm at 3.01 eV, but from 3.31 to 3.95 eV none does, and only at 4.03 eV do they all. The first polarisation lies at 32° from b and the last at 32° from c, 5° apart. In between, the strongest absorption falls back to 0.00 per μm, at 3.42 eV.", "Up to 10 eV, the mean ε₂, smoothed, has peaks of 4.8 at 4.9 eV, 2.0 at 8.4 eV and 1.8 at 9.5 eV.", "Sunlight (AM1.5G) offers 1.8 mA/cm² above the band gap of 3.01 eV, of which a film 500 nm thick on a mirror, with no reflection at its front, absorbs 0.8. With only the radiative loss of a perfect absorber with that gap, a film's efficiency would be 1.9%.", "A weaker band lies below the main absorption, and the onset at 1 per μm may be either's.", "The remaining notes are on the crystal's structure and ground state.", "The crystal's relaxation began in space group R-3 with 35 atoms in the primitive cell, and didn't keep that symmetry.", "The magnetic order is undecided, since the lowest states are too close to rank with confidence. The spins lie 8.5 Å or more apart and hardly couple, so they would be paramagnetic at all but the lowest temperatures."]}, "run_times": {"this_property": ["HSE06 single point with band energies (35 atoms, 3×3×3 k-mesh, bands at 3 k-points, spin-polarised): 2.0 min on 32 vCPUs (AMD EPYC).", "r²SCAN+U single point with independent-particle optics, 2 runs (35 atoms, 144 k-points, spin-polarised): 4.6 min (1 k-point for the optics, 74 empty bands) and 80 min (123 empty bands) on 16 vCPUs (AMD EPYC).", "Together these used 24 vCPU-hours."]}}